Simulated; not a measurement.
{"material": "amorphous SiO₂/largely crystalline HfO₂ with an oxide layer of 75% Po and 25% Ra", "family": "dipole layers between amorphous silica and largely crystalline hafnia", "design": {"dopant": "Ra", "codopant": "Po", "share": 75}, "added_cations_1e14_per_cm2": {"Po": 5.44, "Ra": 1.81}, "method": "Learned potentials made this structure. NEP89 quenched the two films, and PET-MAD relaxed them, and then, with every mass set to 25 u, melted the middle of the stack at 5000 K, held it at 3200 K for 4.5 ps, cooled it to 1400 K in 9 ps and then to 100 K, and relaxed it. r²SCAN at 500 eV (PAW, Γ point, dipole correction) then relaxed it for up to 12 steps, towards 0.12 eV/Å. Atoms tagged 0 stayed where the potentials put them, and those tagged 2 moved as one body. The undoped stacks' and crystalline oxides' values were calculated beforehand in the DFT code, with the same PAW files. A threshold shift is the vacuum step of a blank, which is the same stack with a layer of HfO₂, less this stack's.", "check_against_measurements": "This method missed its check: for six elements, differences between mean shifts were 0.32 V off, where 0.25 was allowed and predicting no change gives 0.44. That supports a large change's direction, and not its size. The other quantities are unchecked. No measured shift was compared for Po. No measured shift was compared for Ra.", "limits": "There is no silicon channel, gate metal or fixed charge, and the layer was put at the interface by hand. The potentials have no explicit long-range electrostatics. PET-MAD's energies favour large dipoles more than r²SCAN's do, so it probably exaggerates differences between layers. The slab's free faces can set its gap. The melt's height is fixed by an assumed volume for each oxide, which the added thickness mostly repeats.", "note": "This is one small glass. Its step scatters from glass to glass by 0.6 to 1.2 V, depending on the layer, so only the mean of many is a prediction. A state's shares are as the DFT code divides it among the atoms, and another division would give other shares.", "zero_of_the_shifts": "The blank only adds HfO₂ to HfO₂, which should shift nothing, yet its vacuum step lies 0.26 ± 0.05 V from that of the stack with no layer, for an unknown cause. So the zero of these shifts is unsure by about that much, and those from the blank were mostly more negative than the measured ones.", "threshold_shift_of_all_cells_V": {"mean": -1.266, "standard_error": 0.074, "cells": 126, "mean_from_the_stack_with_no_layer": -0.997}, "r2SCAN": {"vacuum_step_hafnia_less_silica_eV": -0.35, "slab_gap_eV": 3.01, "highest_filled_state_shares": {"O": 0.96, "Si": 0.0, "Hf": 0.04, "Po": 0.0, "Ra": 0.0}, "lowest_empty_state_shares": {"O": 0.5, "Si": 0.02, "Hf": 0.02, "Po": 0.45, "Ra": 0.01}, "threshold_shift_V": -1.327, "largest_force_left_eV_per_angstrom": 0.078, "dopants": {"Po": {"effective_coordination_number": 3.39, "oxygen_bond_angstrom": 2.041, "share_of_its_oxygens_on_Si": 0.22, "share_of_its_oxygens_on_Hf": 0.44}, "Ra": {"effective_coordination_number": 6.7, "oxygen_bond_angstrom": 2.779, "share_of_its_oxygens_on_Si": 0.0, "share_of_its_oxygens_on_Hf": 0.67}}, "Si_O_Si_bridges": 46, "oxygens_on_one_Si": 4, "O_O_bonds": 0}, "structure_from_the_learned_potentials": {"cell_angstrom": [10.5, 10.5, 30.0], "elements": "O O O O Si O O Si Si Si O O Si O O O O Si Si O O O O O Si Si O Si O O O O O Si Si Si O Si Si Si Si O O O O O O Si O O O O O O O O O O Si Si Si O O Si O O Si O O O Si O O O Hf O O Hf O O O Hf O O Hf O Hf Hf O O O O Hf Hf Hf O O O Hf Hf O O O O O O O Hf Hf Hf Hf O O Hf Hf O O O O Hf O O Hf Hf O Hf O Hf O O O Hf O O O O O O Hf O O O O O Po Po O Ra O Ra O Po O Po O O O O O O O Po O Po O O", "tags": "0100101111100111011011101001101010000000011100100110101000010000011011102121121212222122211211122112222222111111122211111211211212121212222212111111111111111111111111", "positions_angstrom": [[6.782, 2.084, 7.586], [9.076, 8.446, 10.75], [2.41, 1.189, 8.384], [6.141, 0.869, 5.346], [0.635, 6.253, 12.56], [6.708, 7.78, 6.615], [4.246, 0.988, 15.794], [10.41, 0.764, 11.588], [10.35, 5.247, 9.902], [6.06, 8.985, 12.968], [2.208, 3.175, 12.066], [4.824, 8.987, 5.467], [7.979, 6.825, 7.033], [4.681, 2.155, 12.057], [4.699, 6.065, 10.078], [0.83, 6.181, 10.912], [10.348, 5.186, 8.268], [2.465, 0.306, 9.773], [8.311, 7.295, 9.902], [9.706, 1.882, 7.989], [1.372, 0.712, 10.908], [0.581, 9.788, 18.812], [8.878, 5.829, 10.281], [5.014, 4.557, 7.783], [5.179, 0.909, 11.154], [10.426, 5.354, 6.653], [1.465, 5.712, 6.201], [0.622, 3.454, 12.032], [2.171, 9.276, 9.38], [2.702, 5.34, 8.479], [0.095, 3.755, 10.513], [10.083, 3.88, 6.096], [10.391, 2.078, 12.552], [9.359, 0.531, 8.823], [7.016, 2.098, 5.973], [4.957, 0.007, 6.075], [5.346, 5.989, 5.525], [6.513, 0.741, 8.443], [1.21, 9.049, 8.107], [5.143, 7.518, 6.134], [9.977, 2.309, 6.442], [6.756, 7.475, 10.201], [10.445, 8.743, 16.224], [0.221, 4.716, 12.986], [9.336, 6.486, 6.157], [7.905, 10.429, 8.462], [3.868, 0.257, 10.509], [2.366, 6.455, 7.352], [0.948, 1.643, 6.107], [5.903, 10.338, 12.104], [6.152, 1.252, 9.927], [7.331, 5.355, 7.222], [9.984, 7.349, 12.948], [8.602, 1.874, 5.633], [3.892, 3.623, 10.073], [1.222, 7.476, 7.897], [6.362, 3.542, 5.573], [3.753, 7.246, 6.998], [2.174, 0.802, 6.787], [5.774, 6.618, 11.151], [5.979, 4.816, 6.503], [10.334, 9.829, 8.382], [5.356, 10.391, 7.672], [4.13, 4.898, 9.1], [1.809, 9.721, 6.759], [1.935, 6.689, 13.437], [3.766, 3.472, 11.701], [3.577, 0.885, 5.967], [9.341, 0.867, 10.4], [6.705, 5.571, 11.979], [9.158, 8.598, 12.347], [8.545, 7.534, 8.353], [7.599, 5.637, 22.827], [9.305, 4.261, 20.767], [2.347, 6.756, 23.124], [7.601, 4.572, 18.971], [7.776, 6.075, 14.825], [9.349, 1.505, 23.125], [7.971, 9.647, 18.765], [7.597, 8.163, 22.635], [7.11, 3.328, 14.036], [4.097, 4.172, 24.224], [4.089, 2.916, 22.641], [5.847, 8.129, 24.587], [2.347, 1.507, 23.125], [5.702, 9.468, 20.254], [5.849, 6.755, 23.119], [4.096, 9.422, 24.222], [2.35, 5.322, 24.654], [5.824, 1.843, 20.997], [2.351, 1.752, 21.038], [0.594, 8.163, 22.638], [7.554, 8.558, 20.441], [2.211, 0.534, 19.378], [4.136, 3.025, 20.517], [5.85, 5.321, 24.647], [0.595, 2.913, 22.642], [0.873, 7.278, 18.878], [1.628, 8.505, 17.377], [5.848, 1.505, 23.124], [9.348, 2.878, 24.595], [2.345, 8.129, 24.593], [5.847, 0.069, 24.65], [2.348, 0.071, 24.651], [4.097, 0.39, 22.831], [7.597, 2.913, 22.639], [5.334, 9.218, 14.399], [9.28, 5.716, 19.32], [7.52, 3.086, 20.482], [0.57, 3.213, 20.537], [4.104, 8.345, 20.558], [9.161, 5.951, 17.229], [10.04, 9.986, 12.563], [0.597, 9.418, 24.222], [7.598, 9.417, 24.22], [9.348, 0.068, 24.652], [0.563, 4.69, 18.986], [1.539, 0.575, 15.572], [5.838, 7.009, 20.973], [9.341, 0.564, 19.227], [9.44, 7.04, 20.889], [7.598, 0.388, 22.833], [2.34, 5.75, 19.291], [5.839, 5.814, 19.174], [9.347, 8.126, 24.59], [0.561, 8.458, 20.566], [7.819, 1.902, 18.894], [7.599, 4.171, 24.22], [5.708, 4.311, 20.541], [9.347, 5.32, 24.649], [7.698, 8.729, 13.076], [0.598, 4.17, 24.226], [9.347, 1.757, 20.974], [5.846, 2.88, 24.592], [2.289, 6.957, 20.986], [0.598, 0.386, 22.832], [0.6, 5.635, 22.833], [2.346, 2.88, 24.597], [9.35, 6.754, 23.12], [4.089, 8.165, 22.637], [3.937, 4.483, 18.581], [4.097, 5.639, 22.832], [3.541, 4.473, 15.32], [4.272, 4.705, 12.559], [3.253, 6.5, 15.058], [3.736, 3.099, 16.914], [4.07, 6.994, 19.07], [5.837, 0.253, 17.881], [2.807, 8.687, 15.558], [8.256, 3.459, 16.454], [6.082, 6.095, 17.07], [3.368, 10.338, 14.489], [2.414, 4.263, 20.678], [10.108, 0.022, 15.374], [5.681, 2.963, 16.944], [2.37, 9.543, 20.764], [7.537, 7.095, 19.04], [2.238, 6.551, 16.834], [3.801, 1.769, 18.891], [9.35, 0.932, 16.969], [9.387, 9.606, 20.791], [6.083, 4.954, 13.86], [3.12, 9.59, 18.202], [7.723, 7.172, 16.523], [0.632, 1.831, 19.052], [5.261, 7.729, 12.263]]}, "structure_after_r2SCAN": {"cell_angstrom": [10.5, 10.5, 30.0], "elements": "O O O O Si O O Si Si Si O O Si O O O O Si Si O O O O O Si Si O Si O O O O O Si Si Si O Si Si Si Si O O O O O O Si O O O O O O O O O O Si Si Si O O Si O O Si O O O Si O O O Hf O O Hf O O O Hf O O Hf O Hf Hf O O O O Hf Hf Hf O O O Hf Hf O O O O O O O Hf Hf Hf Hf O O Hf Hf O O O O Hf O O Hf Hf O Hf O Hf O O O Hf O O O O O O Hf O O O O O Po Po O Ra O Ra O Po O Po O O O O O O O Po O Po O O", "tags": "0100101111100111011011101001101010000000011100100110101000010000011011102121121212222122211211122112222222111111122211111211211212121212222212111111111111111111111111", "positions_angstrom": [[6.782, 2.084, 7.586], [9.066, 8.441, 10.73], [2.41, 1.189, 8.384], [6.141, 0.869, 5.346], [0.681, 6.274, 12.526], [6.708, 7.78, 6.615], [4.143, 1.169, 15.542], [10.424, 0.775, 11.559], [10.359, 5.252, 9.897], [6.084, 8.989, 12.958], [2.235, 3.152, 12.044], [4.824, 8.987, 5.467], [7.979, 6.825, 7.033], [4.693, 2.152, 12.051], [4.685, 6.081, 10.056], [0.844, 6.201, 10.871], [10.348, 5.186, 8.268], [2.482, 0.303, 9.766], [8.304, 7.282, 9.898], [9.706, 1.882, 7.989], [1.382, 0.71, 10.883], [0.577, 9.918, 18.583], [8.884, 5.821, 10.271], [5.014, 4.557, 7.783], [5.196, 0.914, 11.145], [10.426, 5.354, 6.653], [1.465, 5.712, 6.201], [0.656, 3.461, 12.014], [2.187, 9.274, 9.367], [2.702, 5.34, 8.479], [0.133, 3.763, 10.495], [10.083, 3.88, 6.096], [10.408, 2.087, 12.516], [9.359, 0.531, 8.823], [7.016, 2.098, 5.973], [4.957, 0.007, 6.075], [5.346, 5.989, 5.525], [6.513, 0.741, 8.443], [1.21, 9.049, 8.107], [5.143, 7.518, 6.134], [9.977, 2.309, 6.442], [6.747, 7.461, 10.174], [10.44, 8.947, 15.964], [0.28, 4.736, 12.952], [9.336, 6.486, 6.157], [7.905, 10.429, 8.462], [3.88, 0.258, 10.507], [2.366, 6.455, 7.352], [0.948, 1.643, 6.107], [5.93, 10.321, 12.052], [6.152, 1.276, 9.913], [7.331, 5.355, 7.222], [10.012, 7.352, 12.917], [8.602, 1.874, 5.633], [3.906, 3.608, 10.048], [1.222, 7.476, 7.897], [6.362, 3.542, 5.573], [3.753, 7.246, 6.998], [2.174, 0.802, 6.787], [5.772, 6.602, 11.14], [5.979, 4.816, 6.503], [10.334, 9.829, 8.382], [5.356, 10.391, 7.672], [4.13, 4.898, 9.1], [1.809, 9.721, 6.759], [1.992, 6.727, 13.356], [3.787, 3.48, 11.682], [3.577, 0.885, 5.967], [9.34, 0.881, 10.391], [6.728, 5.54, 11.901], [9.178, 8.591, 12.322], [8.545, 7.534, 8.353], [7.598, 5.763, 22.592], [9.3, 4.392, 20.538], [2.346, 6.882, 22.888], [7.588, 4.713, 18.753], [7.747, 6.1, 14.653], [9.348, 1.63, 22.889], [7.993, 9.756, 18.497], [7.595, 8.289, 22.399], [7.282, 3.294, 13.794], [4.096, 4.298, 23.988], [4.088, 3.042, 22.405], [5.846, 8.254, 24.351], [2.345, 1.633, 22.89], [5.698, 9.582, 19.989], [5.848, 6.88, 22.883], [4.095, 9.547, 23.986], [2.348, 5.448, 24.418], [5.82, 1.974, 20.757], [2.361, 1.867, 20.799], [0.593, 8.288, 22.402], [7.551, 8.696, 20.186], [2.218, 0.668, 19.132], [4.136, 3.138, 20.3], [5.849, 5.446, 24.412], [0.594, 3.039, 22.407], [0.868, 7.406, 18.662], [1.584, 8.638, 17.152], [5.847, 1.631, 22.888], [9.347, 3.003, 24.36], [2.344, 8.255, 24.358], [5.846, 0.195, 24.415], [2.347, 0.197, 24.416], [4.096, 0.516, 22.596], [7.596, 3.039, 22.404], [5.348, 9.261, 14.365], [9.28, 5.846, 19.107], [7.512, 3.207, 20.249], [0.567, 3.338, 20.309], [4.112, 8.467, 20.341], [9.199, 6.102, 17.006], [10.072, 9.977, 12.503], [0.596, 9.544, 23.987], [7.597, 9.543, 23.985], [9.347, 0.193, 24.416], [0.558, 4.816, 18.767], [1.463, 0.819, 15.04], [5.846, 7.132, 20.725], [9.336, 0.688, 18.987], [9.436, 7.176, 20.65], [7.597, 0.514, 22.598], [2.33, 5.877, 19.076], [5.826, 5.948, 18.95], [9.345, 8.252, 24.354], [0.556, 8.595, 20.345], [7.818, 2.032, 18.662], [7.598, 4.297, 23.984], [5.685, 4.438, 20.296], [9.345, 5.446, 24.414], [7.731, 8.753, 13.068], [0.597, 4.295, 23.991], [9.352, 1.89, 20.733], [5.845, 3.006, 24.356], [2.282, 7.085, 20.759], [0.597, 0.512, 22.597], [0.598, 5.761, 22.598], [2.345, 3.006, 24.361], [9.348, 6.88, 22.885], [4.088, 8.291, 22.402], [3.926, 4.621, 18.333], [4.095, 5.765, 22.597], [3.436, 4.614, 15.143], [4.301, 4.734, 12.487], [3.33, 6.614, 14.935], [3.708, 3.234, 16.725], [4.053, 7.126, 18.846], [5.822, 0.375, 17.583], [2.71, 8.846, 15.316], [8.3, 3.548, 16.351], [6.007, 6.286, 16.838], [3.334, 10.452, 14.288], [2.415, 4.384, 20.445], [10.055, 0.208, 15.142], [5.635, 3.162, 16.593], [2.388, 9.662, 20.5], [7.534, 7.222, 18.78], [2.237, 6.686, 16.63], [3.792, 1.92, 18.632], [9.482, 1.116, 16.778], [9.38, 9.741, 20.563], [6.184, 4.863, 13.771], [3.076, 9.756, 17.888], [7.716, 7.239, 16.322], [0.654, 1.968, 18.819], [5.298, 7.715, 12.264]]}, "run_times": ["melt and quench of 2 cells with the learned potential PET-MAD, 64 runs (166 atoms): 2,063 to 6,003 s each on 4 vCPUs (AMD EPYC, Intel Xeon).", "r²SCAN relaxation, 128 runs (166 atoms): 557 to 3,109 s each on 16 vCPUs (AMD EPYC, Intel Xeon).", "HSE06 single point, 4 runs (166 atoms): 847 to 1,569 s each on 16 vCPUs (AMD EPYC, Intel Xeon)."]}